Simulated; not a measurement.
{"formula": "LaSb", "space_group": "Fm-3m", "property": "relaxed structure and ground state", "method": {"name": "r²SCAN", "program": "dft", "spin_orbit_shift_from": {"band gap": "r²SCAN+SOC", "formation energy": "r²SCAN+SOC"}, "in_general": "The crystal is relaxed with density functional theory in a plane-wave PAW code, using r²SCAN, a meta-GGA functional, with spin. DFT starts from a learned potential's guess (PET-MAD or PET-OMat) where that lies near the starting structure, and from the starting structure too where the guess goes far. A few collinear magnetic orders are tried wherever a moment survives, and the relaxation keeps the starting symmetry unless such an order lowers it. All this is at 0 K, for perfectly ordered crystals, without zero-point energy, spin–orbit coupling, a Hubbard U or long-range dispersion forces."}, "structure": {"cell": {"a": 6.563}, "sites": [["La", "4a", 0, 0, 0], ["Sb", "4b", 0.5, 0.5, 0.5]], "relaxed_in": "r²SCAN", "starting_structure": "a measured one from the Crystallography Open Database", "before_relaxation": {"space_group": "Fm-3m", "cell": {"a": 6.49}, "sites": [["La", "4a", 0, 0, 0], ["Sb", "4b", 0.5, 0.5, 0.5]]}}, "values": {"volume_Å3_per_atom": 35.34, "density_g_per_cm3": 6.12, "formation_energy_eV_per_atom": -1.534, "cohesive_energy_eV_per_atom": 4.77, "band_gap_eV": 0.0, "formation_energy_with_spin_orbit_eV_per_atom": -1.539, "band_gap_with_spin_orbit_eV": 0.0, "magnetic_order": "none"}, "measured": ["Measured at an unlisted temperature: a = 6.490 Å (Abdusalyamova et al., Journal of the Less-Common Metals 166, 221, 1990; COD 1537613). The relaxed volume is 3.4% larger."], "notes_on_the_results": {"notes": ["Relaxed LaSb: space group Fm-3m, 2 atoms in the primitive cell, 35.34 Å³ per atom, 6.12 g/cm³", "Neighbours: La has 6 Sb at 3.28 Å [octahedron]. Sb has 6 La at 3.28 Å [octahedron].", "Formation energy: −1.534 eV per atom, from double hcp La (space group P6_3/mmc) and rhombohedral Sb (space group R-3m).", "Magnetism: no moments. No lower state came from starting with parallel spins.", "Band gap (r²SCAN): none, as the valence and conduction bands overlap, by at least 0.14 eV. The density of states at the Fermi level, averaged over about 0.1 eV, is 0.06 per eV per atom.", "Band gap in r²SCAN, with spin–orbit coupling: none, as the valence and conduction bands overlap by at least 0.32 eV. Without it there is none, as they overlap by at least 0.14 eV. The two overlaps come from different k-points, so a change in them needn't all be the coupling's. The coupling raises the density of states at the Fermi level by 0.02 per eV per atom, to 0.08.", "In r²SCAN the coupling lowers the formation energy by 0.005 eV per atom, to −1.539."]}, "run_times": {"this_calculation": ["r²SCAN single point, 4 runs (2 atoms): from 2 s (5×5×5 k-mesh, spin-polarised) to 9 s (9×9×9 k-mesh, spin-polarised, light settings) on 4 vCPUs, summing to 17 s.", "r²SCAN relaxation, 2 runs (2 atoms): 6 s (11×11×11 k-mesh, 4 steps) and 12 s (14×14×14 k-mesh, 2 steps) on 4 vCPUs.", "r²SCAN single point with band energies, 3 runs (2 atoms, 9×9×9 k-mesh): from 1 s (bands at 5 k-points) to 5 s (bands at 332 k-points) on 4 vCPUs (AMD EPYC), summing to 9 s.", "r²SCAN single point with density of states (2 atoms, 2,000 k-points): 3 s on 4 vCPUs (AMD EPYC).", "r²SCAN+SOC single point with density of states (2 atoms, 2,000 k-points): 18 s on 4 vCPUs (AMD EPYC).", "r²SCAN+SOC single point with band energies (2 atoms, 2,000 k-points, bands at 8 k-points): 11 s on 4 vCPUs (AMD EPYC).", "Together these used 5.1 vCPU-minutes."]}}